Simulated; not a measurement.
{"formula": "Cs2CuCrSe4", "space_group": "Fddd", "property": "electric field gradients and quadrupole couplings", "method": {"name": "r²SCAN+rVV10", "program": "dft", "known_error": "In our tests on 74 crystals, none a known magnet or with a U, 83 quadrupole couplings lay typically 10% from the measured ones, but small ones can be far off, and in four salts with nearly degenerate d orbitals Fe's Mössbauer splittings were mostly 1.6 to 3 times too large."}, "notes": ["The gradients are for atoms at rest. Vzz is the tensor's principal value of largest size. A coupling is the size of eQVzz/h, for the isotope's tabulated quadrupole moment Q (Stone, IAEA, INDC(NDS)-0833, 2021).", "The gradients are those of the magnetic state, whose order, uneven filling of the orbitals or slight distortion can give a site a gradient or an asymmetry that the structure's symmetry forbids. Where it makes a site's atoms differ, the largest is given. An NQR line leaves out the hyperfine field of that order, which would split it.", "The remaining notes are on the crystal's structure and ground state.", "Without a U, r²SCAN+rVV10 can turn an insulating sulfide or selenide with moments into a metal, as r²SCAN did GaV₄S₈ in our tests, though most such metals had no gap in HSE06 either.", "r²SCAN+rVV10 can give a metal moments that are too large, or that the real one lacks, and can choose the wrong order."], "caution": "Some of these results are doubtful; see the notes after them.", "structure": {"origin_choice": 2, "cell": {"a": 5.72, "b": 14.055, "c": 24.839}, "sites": [["Cs", "16g", 0.125, 0.125, 0.446], ["Cu", "8a", 0.125, 0.125, 0.125], ["Cr", "8b", 0.125, 0.125, 0.625], ["Se", "32h", 0.1101, 0.2826, 0.9278]], "relaxed_in": "r²SCAN+rVV10", "starting_structure": "a guess, made by putting other elements into another crystal's structure, and relaxing or resizing it with learned potentials"}, "values": {"sites": {"Cs": {"Vzz_1e21_V_per_m2": -1.34, "asymmetry": 0.79, "isotope": "133Cs", "quadrupole_coupling_size_MHz": 0.111, "highest_NQR_line_MHz": 0.022}, "Cu": {"Vzz_1e21_V_per_m2": -2.61, "asymmetry": 0.03, "Vzz_axis": "along a", "isotope": "63Cu", "quadrupole_coupling_size_MHz": 13.9, "highest_NQR_line_MHz": 6.95}, "Cr": {"Vzz_1e21_V_per_m2": 0.63, "asymmetry": 0.29, "isotope": "53Cr", "quadrupole_coupling_size_MHz": 2.27, "highest_NQR_line_MHz": 1.15}, "Se": {"Vzz_1e21_V_per_m2": -9.55, "asymmetry": 0.29}}}, "ground_state": {"method": "r²SCAN+rVV10", "program": "dft", "energy_above_hull_meV_per_atom": 44, "magnetic_order": "ferromagnetic"}, "notes_on_the_results": {"notes": ["By Löwdin's projections, Cu's d orbitals hold 9.68 electrons, and dxy + dx²−y² − (dxz + dyz)/2 − dz² is −0.03, with z along the axis of Vzz. These counts move charge from anions to cations, so they compare only between sites with like neighbours, and to about 0.03 electron. A positive imbalance makes Vzz more positive, but uneven p orbitals, which aren't counted, often outweigh it.", "At Cs, Cr and Se, a coarser mesh of k-points may change the gradient by up to a quarter, or by 0.04 × 10²¹ V/m² where it is small."]}, "run_times": {"this_property": ["r²SCAN+rVV10 single point with electric field gradients, 2 runs (16 atoms, spin-polarised): 97 s (225 k-points) and 3.5 min (540 k-points) on 16 vCPUs (Intel Xeon).", "r²SCAN+rVV10 single point (16 atoms, 225 k-points, spin-polarised): 2.8 min on 16 vCPUs (Intel Xeon).", "Together these used 2.1 vCPU-hours."]}}